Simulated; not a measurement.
{"material": "C2/m TaSb₂(001) on Pa-3 CuS₂(110)", "family": "joints between two conductors", "design": {"substrate": "CuS2", "film": "TaSb2", "fit": 1}, "method": "One abrupt interface between two stoichiometric slabs in vacuum, at 0 K, with the film strained to the substrate. Indices are on the axes of each space group's standard setting. Each crystal was relaxed beforehand in r²SCAN+rVV10 in VASP. The learned potential PET-MAD ranked its faces and endings, and with D3 chose the arrangement, and but for magnetic metals and some other magnets set the film's thinning and inner displacements and each slab's far face, which DFT holds as they are. r²SCAN+rVV10 in our DFT code (PAW, 480 eV, dipole correction) relaxed up to 6 Å on each side of the interface, and the same atoms of each slab alone, for up to three pairs of endings. The values are those of the pair with the highest work of separation less the cost of its two cuts, which is the potential's less what the bare slabs gain in DFT.", "check_against_measurements": {"summary": "The works were compared with published values for 30 pairs. The 6 pairs of solid elements, whose values rest on estimated surface energies, were 0.27 J/m² off (root mean square), but the 24 of a metal on a carbide, nitride or boride, mostly measured as liquid drops and then raised by 28% (the median by which the solid metals' calculated surface energies exceed their liquids' measured surface tensions), were 1.3 J/m² too high on average, and their differences hardly beat predicting none (1.15 against 1.26 J/m²). The work functions of 41 faces, nearly all of elements, were 0.31 eV off, and 0.11 eV too low on average. Works between other compounds, and the distance, are unchecked. About a fifth of the library was added after this comparison: most of its magnets, ordered alloys and semimetals, every crystal of over 24 atoms, and those with Pr, Nd or a noble gas.", "properties": {"work of separation": {"bar": "missed, with an error in a change of 1.18 J/m², against a bar of 0.45 and 1.44 for predicting no change", "least_change_taken_as_resolved": "1.45 J/m²"}, "contact potential": {"bar": "missed, with an error in a change of 0.41 eV, against a bar of 0.30 and 0.82 for predicting no change", "least_change_taken_as_resolved": "0.45 eV"}}}, "warnings": ["Nothing tests how far the two crystals would react in time, or whether this interface could be grown. Other faces, endings or oxygen contents can give very different values."], "caution": "Some of these results are doubtful; see the notes after them.", "substrate": {"formula": "CuS2", "space_group": "Pa-3", "lattice_lengths_A": [5.761, 5.761, 5.761], "face": "(110)", "cells_in_the_ending": 1, "outer_planes_before_relaxing": "S, Cu₂S₂ at 0.8 Å, S at 1.6 Å, S at 2.0 Å", "on_the_relaxed_bare_face": "each element's outermost atom lies at a depth of 0.0 Å for S and 1.1 Å for Cu", "bare_work_function_eV": 5.45}, "film": {"formula": "TaSb2", "space_group": "C2/m", "lattice_lengths_A": [10.245, 3.672, 8.328], "face": "(001)", "cells_in_the_ending": 1, "outer_planes_before_relaxing": "Ta, Sb at 0.6 Å, Sb at 2.2 Å, Ta at 2.7 Å", "on_the_relaxed_bare_face": "each element's outermost atom lies at a depth of 0.0 Å for Sb and 0.2 Å for Ta", "note": "The lattice lengths are the unstrained crystal's, and the bare levels the strained film's.", "bare_work_function_eV": 3.81}, "fit": "8 cells of TaSb₂(001) on 3 of CuS₂(110), with [100] along [1-11], in 140.8 Å² and 204 atoms; the film is strained by −2.6% and −3.9% in the plane and +2.4% along its normal", "values": {"work_of_separation_J_per_m2": 3.25, "shortest_distance_across_A": 2.38, "contact_potential_eV": -1.64}, "standard_errors": {}, "definitions": {"work_of_separation_J_per_m2": "The energy to part the interface into two relaxed slabs, with the film still strained.", "shortest_distance_across_A": "The shortest distance between an atom of the substrate and one of the film.", "contact_potential_eV": "The film's work function less the substrate's, on the bare faces that join."}, "search": ["the learned potential PET-MAD, with D3's dispersion, relaxed 96 placings of 3 pairs of endings, and has a work of separation of 3.41 J/m² for this one", "CuS₂ ends, before relaxing and in one cell of its face, in S, Cu₂S₂ at 0.8 Å, S at 1.6 Å, S at 2.0 Å", "TaSb₂ ends, before relaxing and in one cell of its face, in Ta, Sb at 0.6 Å, Sb at 2.2 Å, Ta at 2.7 Å"], "other_endings": [], "bonding": "shortest distance across 2.38 Å (Ta–S, the film's atom first); contacts within 1.17 times their covalent radii and 0.7 Å of both atoms' shortest: Ta–S 13.5 per nm² at 2.38–2.86 Å, Ta–Cu 1.4 per nm² at 3.07–3.11 Å", "structure": {"cell_A": [[5.761, 8.147, 0.0], [-11.521, 8.147, 0.0], [0.0, 0.0, 40.32]], "symbols": "S Cu Cu S S S S Cu Cu S S S S Cu Cu S S S S Cu Cu S S S S Cu Cu S S S S Cu Cu S S S S Cu Cu S S S S Cu Cu S S S S Cu Cu S S S S Cu Cu S S S S Cu Cu S S S S Cu Cu S S S S Cu Cu S S S S Cu Cu S S S S Cu Cu S S S S Cu Cu S S S S Cu Cu S S S S Cu Cu S S S Sb Sb Ta Sb Sb Ta Sb Sb Ta Sb Sb Ta Sb Sb Ta Sb Sb Ta Sb Sb Ta Sb Sb Ta Sb Sb Ta Sb Sb Ta Sb Sb Ta Sb Sb Ta Sb Sb Ta Sb Sb Ta Sb Sb Ta Sb Sb Ta Sb Sb Ta Sb Sb Ta Sb Sb Ta Sb Sb Ta Sb Sb Ta Sb Sb Ta Sb Sb Ta Sb Sb Ta Sb Sb Ta Sb Sb Ta Sb Sb Ta Sb Sb Ta Sb Sb Ta Sb Sb Ta Sb Sb Ta Sb Sb Ta", "substrate_atoms": 108, "positions_from_the_learned_potential_A": [[-6.59, 6.2, 6.83], [-2.84, 10.26, 8.16], [-8.57, 6.08, 7.99], [-0.66, 9.43, 7.74], [-5.09, 10.95, 7.72], [-5.21, 14.32, 8.32], [-2.23, 12.26, 8.95], [-5.8, 8.14, 9.71], [-5.67, 12.26, 9.69], [-3.52, 8.92, 9.81], [-8.05, 7.31, 9.83], [-3.45, 12.24, 10.59], [-0.59, 10.19, 10.93], [-2.87, 14.25, 11.81], [-2.89, 10.2, 11.78], [-6.32, 5.26, 11.76], [-5.18, 15.08, 11.77], [-5.18, 10.18, 12.58], [-2.3, 8.15, 12.97], [-5.75, 12.2, 13.83], [-5.81, 8.15, 13.8], [-3.47, 13.04, 13.82], [-2.27, 11.4, 13.8], [-3.49, 8.05, 14.63], [-6.37, 6.06, 14.96], [-2.93, 10.05, 15.52], [-8.66, 6.14, 15.76], [-0.72, 9.39, 16.1], [-5.06, 10.92, 15.99], [-5.16, 14.08, 16.61], [-1.09, 11.6, 19.03], [-6.0, 7.93, 17.5], [-5.6, 12.12, 17.9], [-4.89, 9.08, 18.98], [-7.82, 6.78, 18.07], [-4.2, 13.34, 19.3], [-6.59, 14.35, 6.83], [-8.6, 10.26, 8.16], [2.95, 6.08, 7.99], [-6.42, 9.43, 7.74], [0.67, 2.8, 7.72], [0.55, 6.17, 8.32], [-7.99, 12.26, 8.95], [5.72, 8.14, 9.71], [0.09, 4.11, 9.69], [-9.28, 8.92, 9.81], [3.47, 7.31, 9.83], [2.31, 4.09, 10.59], [-6.35, 10.19, 10.93], [2.89, 6.1, 11.81], [-8.65, 10.2, 11.78], [-6.32, 13.41, 11.76], [0.58, 6.94, 11.77], [0.58, 2.04, 12.58], [-8.06, 8.15, 12.97], [0.04, 4.06, 13.81], [5.72, 8.12, 13.81], [2.27, 4.89, 13.74], [-8.0, 11.43, 13.75], [-9.28, 8.09, 14.62], [-6.45, 14.15, 15.02], [-8.63, 10.08, 15.46], [2.81, 6.26, 15.46], [-6.44, 9.38, 15.85], [0.76, 2.78, 15.84], [0.82, 6.29, 16.6], [-7.61, 11.35, 18.81], [-11.22, 8.0, 17.49], [-0.06, 4.27, 17.24], [-9.26, 8.29, 18.52], [4.63, 7.54, 19.12], [0.7, 4.7, 19.21], [-0.83, 6.2, 6.83], [-2.84, 2.11, 8.16], [-2.81, 6.08, 7.99], [-0.66, 1.28, 7.74], [0.67, 10.95, 7.72], [-5.21, 6.17, 8.32], [-2.23, 4.12, 8.95], [-0.04, 8.14, 9.71], [-5.67, 4.11, 9.69], [2.24, 8.92, 9.81], [-2.29, 7.31, 9.83], [-3.45, 4.09, 10.59], [-0.59, 2.04, 10.93], [-2.87, 6.1, 11.81], [-2.89, 2.05, 11.78], [-0.56, 5.26, 11.76], [-5.18, 6.94, 11.77], [0.58, 10.18, 12.58], [3.46, 8.15, 12.97], [0.0, 12.18, 13.83], [-0.04, 8.2, 13.81], [-3.46, 4.86, 13.73], [-2.22, 3.25, 13.75], [2.28, 8.3, 14.64], [-0.52, 6.23, 15.0], [-2.82, 2.16, 15.74], [-2.81, 5.98, 15.64], [-0.56, 1.17, 15.9], [0.57, 10.98, 15.88], [-5.06, 6.15, 16.54], [-2.28, 4.03, 17.07], [0.18, 8.13, 17.97], [-5.41, 4.23, 17.61], [1.91, 9.49, 18.96], [-1.81, 7.3, 18.85], [-3.51, 4.63, 18.66], [-6.89, 12.42, 33.49], [4.44, 7.05, 32.74], [-6.21, 13.37, 30.74], [-10.34, 7.54, 30.18], [4.26, 6.79, 28.53], [-7.07, 12.17, 27.93], [-4.7, 15.53, 25.92], [-6.23, 13.34, 25.4], [3.3, 5.47, 23.43], [4.95, 7.81, 22.82], [-6.35, 13.22, 21.33], [-4.8, 15.44, 20.46], [0.31, 1.21, 33.49], [0.12, 4.0, 32.74], [0.99, 2.17, 30.74], [2.62, 4.48, 30.18], [-0.06, 3.73, 28.53], [0.13, 0.97, 27.93], [2.5, 4.33, 25.92], [0.97, 2.14, 25.4], [-0.98, 2.42, 23.39], [0.64, 4.72, 22.86], [0.83, 1.96, 21.12], [2.56, 4.23, 20.58], [1.75, 6.31, 33.49], [1.56, 9.09, 32.74], [2.43, 7.26, 30.74], [-1.7, 1.43, 30.18], [1.38, 8.82, 28.53], [1.57, 6.06, 27.93], [3.94, 9.42, 25.92], [2.41, 7.23, 25.4], [0.43, 7.51, 23.41], [2.07, 9.83, 22.78], [2.27, 7.02, 21.24], [3.79, 9.29, 20.52], [-2.57, 3.25, 33.49], [-2.77, 6.03, 32.74], [-1.89, 4.21, 30.74], [-0.26, 6.52, 30.18], [-2.94, 5.77, 28.53], [-2.75, 3.0, 27.93], [-0.38, 6.37, 25.92], [-1.91, 4.17, 25.4], [-3.87, 4.46, 23.33], [-2.26, 6.76, 22.78], [-1.97, 3.98, 21.18], [-0.4, 6.34, 20.57], [-1.13, 8.34, 33.49], [-1.32, 11.12, 32.74], [-0.45, 9.3, 30.74], [-4.58, 3.47, 30.18], [-1.5, 10.86, 28.53], [-1.31, 8.09, 27.93], [1.06, 11.46, 25.92], [-0.47, 9.26, 25.4], [-2.42, 9.54, 23.41], [-0.78, 11.9, 22.74], [-0.56, 9.15, 21.27], [1.04, 11.37, 20.34], [-5.45, 5.29, 33.49], [-5.65, 8.07, 32.74], [-4.77, 6.24, 30.74], [-3.14, 8.56, 30.18], [-5.82, 7.8, 28.53], [-5.63, 5.04, 27.93], [-3.26, 8.4, 25.92], [-4.79, 6.21, 25.4], [-6.74, 6.5, 23.38], [-5.11, 8.8, 22.81], [-4.93, 6.08, 21.08], [-3.22, 8.38, 20.55], [-4.01, 10.38, 33.49], [-4.21, 13.16, 32.74], [-3.33, 11.34, 30.74], [-7.46, 5.5, 30.18], [-4.38, 12.9, 28.53], [-4.19, 10.13, 27.93], [-1.82, 13.49, 25.92], [-3.35, 11.3, 25.4], [-5.31, 11.58, 23.4], [-3.66, 13.93, 22.8], [-3.45, 11.15, 21.27], [-1.98, 13.45, 20.39], [-8.33, 7.32, 33.49], [-8.53, 10.11, 32.74], [-7.65, 8.28, 30.74], [-6.02, 10.59, 30.18], [-8.7, 9.84, 28.53], [-8.51, 7.08, 27.93], [-6.14, 10.44, 25.92], [-7.67, 8.25, 25.4], [-9.63, 8.53, 23.36], [-8.0, 10.83, 22.81], [-7.75, 8.1, 21.19], [-6.14, 10.45, 20.53]], "relaxed_positions_A": [[-6.59, 6.2, 6.83], [-2.84, 10.26, 8.16], [-8.57, 6.08, 7.99], [-0.66, 9.43, 7.74], [-5.09, 10.95, 7.72], [-5.21, 14.32, 8.32], [-2.23, 12.26, 8.95], [-5.8, 8.14, 9.71], [-5.67, 12.26, 9.69], [-3.52, 8.92, 9.81], [-8.05, 7.31, 9.83], [-3.45, 12.24, 10.59], [-0.59, 10.19, 10.93], [-2.87, 14.25, 11.81], [-2.89, 10.2, 11.78], [-6.32, 5.26, 11.76], [-5.18, 15.08, 11.77], [-5.18, 10.18, 12.58], [-2.3, 8.15, 12.97], [-5.75, 12.19, 13.82], [-5.79, 8.13, 13.78], [-3.46, 13.05, 13.84], [-2.29, 11.38, 13.8], [-3.48, 8.06, 14.64], [-6.38, 6.04, 14.96], [-2.91, 10.06, 15.6], [-8.68, 6.13, 15.81], [-0.71, 9.38, 16.11], [-5.06, 10.92, 16.0], [-5.19, 14.04, 16.63], [-1.13, 11.55, 19.09], [-6.01, 7.94, 17.52], [-5.6, 12.08, 17.96], [-4.81, 9.07, 18.97], [-7.85, 6.78, 18.04], [-4.18, 13.27, 19.34], [-6.59, 14.35, 6.83], [-8.6, 10.26, 8.16], [2.95, 6.08, 7.99], [-6.42, 9.43, 7.74], [0.67, 2.8, 7.72], [0.55, 6.17, 8.32], [-7.99, 12.26, 8.95], [5.72, 8.14, 9.71], [0.09, 4.11, 9.69], [-9.28, 8.92, 9.81], [3.47, 7.31, 9.83], [2.31, 4.09, 10.59], [-6.35, 10.19, 10.93], [2.89, 6.1, 11.81], [-8.65, 10.2, 11.78], [-6.32, 13.41, 11.76], [0.58, 6.94, 11.77], [0.58, 2.04, 12.58], [-8.06, 8.15, 12.97], [0.04, 4.07, 13.8], [5.73, 8.11, 13.8], [2.27, 4.89, 13.72], [-8.01, 11.41, 13.76], [-9.28, 8.1, 14.62], [-6.46, 14.13, 15.03], [-8.61, 10.1, 15.54], [2.81, 6.23, 15.5], [-6.43, 9.37, 15.83], [0.75, 2.79, 15.82], [0.8, 6.27, 16.63], [-7.64, 11.25, 18.83], [-11.26, 8.0, 17.44], [-0.1, 4.21, 17.26], [-9.29, 8.26, 18.52], [4.67, 7.5, 19.17], [0.72, 4.67, 19.22], [-0.83, 6.2, 6.83], [-2.84, 2.11, 8.16], [-2.81, 6.08, 7.99], [-0.66, 1.28, 7.74], [0.67, 10.95, 7.72], [-5.21, 6.17, 8.32], [-2.23, 4.12, 8.95], [-0.04, 8.14, 9.71], [-5.67, 4.11, 9.69], [2.24, 8.92, 9.81], [-2.29, 7.31, 9.83], [-3.45, 4.09, 10.59], [-0.59, 2.04, 10.93], [-2.87, 6.1, 11.81], [-2.89, 2.05, 11.78], [-0.56, 5.26, 11.76], [-5.18, 6.94, 11.77], [0.58, 10.18, 12.58], [3.46, 8.15, 12.97], [0.0, 12.17, 13.83], [-0.02, 8.19, 13.79], [-3.45, 4.88, 13.72], [-2.22, 3.26, 13.75], [2.29, 8.29, 14.64], [-0.52, 6.25, 15.02], [-2.84, 2.16, 15.75], [-2.81, 6.0, 15.67], [-0.57, 1.17, 15.85], [0.58, 10.97, 15.91], [-5.08, 6.15, 16.53], [-2.33, 4.05, 17.06], [0.14, 8.14, 17.96], [-5.51, 4.26, 17.63], [1.93, 9.47, 19.04], [-1.79, 7.21, 18.85], [-3.57, 4.65, 18.7], [-6.84, 12.42, 33.54], [4.49, 7.05, 32.79], [-6.16, 13.37, 30.79], [-10.29, 7.54, 30.23], [4.31, 6.79, 28.58], [-7.02, 12.17, 27.99], [-4.65, 15.53, 25.97], [-6.18, 13.34, 25.46], [3.35, 5.46, 23.48], [5.01, 7.8, 22.86], [-6.31, 13.2, 21.38], [-4.74, 15.41, 20.54], [0.36, 1.22, 33.54], [0.17, 4.0, 32.79], [1.04, 2.17, 30.79], [2.67, 4.49, 30.23], [-0.01, 3.73, 28.58], [0.18, 0.97, 27.99], [2.55, 4.33, 25.97], [1.02, 2.14, 25.46], [-0.93, 2.41, 23.45], [0.68, 4.73, 22.89], [0.89, 1.96, 21.21], [2.61, 4.24, 20.6], [1.8, 6.31, 33.54], [1.61, 9.09, 32.79], [2.48, 7.26, 30.79], [-1.65, 1.43, 30.23], [1.43, 8.82, 28.58], [1.62, 6.06, 27.99], [3.99, 9.42, 25.97], [2.46, 7.23, 25.46], [0.49, 7.51, 23.46], [2.13, 9.85, 22.84], [2.32, 7.03, 21.31], [3.88, 9.28, 20.57], [-2.52, 3.25, 33.54], [-2.71, 6.03, 32.79], [-1.84, 4.21, 30.79], [-0.21, 6.52, 30.23], [-2.89, 5.77, 28.58], [-2.7, 3.0, 27.99], [-0.33, 6.37, 25.97], [-1.86, 4.17, 25.46], [-3.82, 4.46, 23.38], [-2.19, 6.77, 22.82], [-1.94, 3.97, 21.21], [-0.34, 6.36, 20.6], [-1.08, 8.34, 33.54], [-1.27, 11.13, 32.79], [-0.4, 9.3, 30.79], [-4.53, 3.47, 30.23], [-1.45, 10.86, 28.58], [-1.26, 8.1, 27.99], [1.11, 11.46, 25.97], [-0.42, 9.27, 25.46], [-2.38, 9.54, 23.47], [-0.74, 11.89, 22.78], [-0.52, 9.13, 21.33], [1.06, 11.37, 20.4], [-5.4, 5.29, 33.54], [-5.59, 8.07, 32.79], [-4.72, 6.25, 30.79], [-3.09, 8.56, 30.23], [-5.77, 7.81, 28.58], [-5.58, 5.04, 27.99], [-3.21, 8.4, 25.97], [-4.74, 6.21, 25.46], [-6.69, 6.5, 23.43], [-5.06, 8.81, 22.84], [-4.88, 6.08, 21.15], [-3.16, 8.39, 20.58], [-3.96, 10.38, 33.54], [-4.15, 13.16, 32.79], [-3.28, 11.34, 30.79], [-7.41, 5.5, 30.23], [-4.33, 12.9, 28.58], [-4.14, 10.13, 27.99], [-1.77, 13.5, 25.97], [-3.3, 11.3, 25.46], [-5.26, 11.58, 23.46], [-3.61, 13.91, 22.85], [-3.41, 11.13, 21.35], [-1.95, 13.42, 20.46], [-8.28, 7.33, 33.54], [-8.47, 10.11, 32.79], [-7.6, 8.28, 30.79], [-5.97, 10.6, 30.23], [-8.65, 9.84, 28.58], [-8.46, 7.08, 27.99], [-6.09, 10.44, 25.97], [-7.62, 8.25, 25.46], [-9.59, 8.53, 23.42], [-7.94, 10.84, 22.85], [-7.71, 8.07, 21.24], [-6.07, 10.46, 20.57]], "largest_force_eV_per_A": 0.037}, "notes_on_the_results": {"warnings": ["TaSb₂ has few states at its Fermi level, which its faces, strain or doping can therefore move, and it's calculated without spin–orbit coupling.", "The joined cell has rearranged, moving an atom of S in CuS₂ by 2.5 Å, and another search could end elsewhere.", "The crystals have begun to react or mix, and the values include that. These atoms have lost at least half of their shortest bonds to their own crystal, and are bonded to the other: 8 S of CuS₂ (from S to Ta)."]}, "run_times": ["structure search with the learned potential PET-MAD and D3 (204 atoms): 1,187 s on 16 vCPUs (AMD EPYC).", "r²SCAN+rVV10 relaxation of a slab in our DFT code, 3 runs (96 to 204 atoms): 61 to 1,042 s each on 16 vCPUs (AMD EPYC, Intel Xeon).", "r²SCAN+rVV10 single point of a slab in our DFT code (204 atoms): 500 s on 60 vCPUs (AMD EPYC).", "r²SCAN+rVV10 single point of a slab in our DFT code, 2 runs (96 to 108 atoms): 301 to 440 s each on 16 vCPUs (Intel Xeon)."]}